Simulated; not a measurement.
{"formula": "Zr4MoRu3", "space_group": "P4/mmm", "property": "Bader charges", "method": {"name": "r²SCAN, with Bader's analysis of the density", "program": "our DFT code", "known_error": "In our tests on over 100 crystals, our DFT code's and VASP's mean charges of an element differed by 0.01 e in the median, and by about 0.3 e at most, in perchlorates, where our DFT code's match a calculation with all the electrons."}, "notes": ["Sites are numbered by element in the order of the structure's list, and are given only where an element's atoms differ by 0.05 e or more.", "A Bader charge is not an oxidation state: in a salt it's usually smaller, and in an alloy it also counts how the atoms share the space.", "Our own script averages the atoms' charges, and gives any maximum of the density on a bond between two like atoms of a non-metal or metalloid to those atoms.", "Electrons between the atoms, as in an electride, count as an atom's unless the density has a maximum there."], "caution": "The crystal's structure or ground state is in some doubt; see the notes after the results.", "structure": {"cell": {"a": 3.269, "c": 13.2}, "sites": [["Zr", "2g", 0, 0, 0.1276], ["Zr", "2g", 0, 0, 0.3757], ["Mo", "1c", 0.5, 0.5, 0], ["Ru", "1d", 0.5, 0.5, 0.5], ["Ru", "2h", 0.5, 0.5, 0.2556]], "relaxed_in": "r²SCAN", "starting_structure": "a calculated one from the Alexandria database"}, "values": {"mean_charges_e": {"Zr": 1.43, "Mo": -1.11, "Ru": -1.54}, "charges_of_unlike_sites_e": {"Zr1": 1.31, "Zr2": 1.56}, "mean_basin_volumes_Å3": {"Zr": 13.5, "Mo": 21.7, "Ru": 21.8}}, "ground_state": {"method": "r²SCAN", "program": "our DFT code", "energy_above_hull_meV_per_atom": 42, "magnetic_order": "antiferromagnetic", "kind_of_order_is_decided_in_this_method": false}, "notes_on_the_results": {"notes": ["The remaining notes are on the crystal's structure and ground state.", "The magnetic order is undecided, since the lowest states are too close to rank with confidence. Only some starts reach its moments, and DFT often gives such a metal moments that the real one lacks, so this one's may not be real."]}, "run_times": {"this_property": ["Our DFT code, r²SCAN single point with Bader charges (16 atoms, 392 k-points, spin-polarised): 2.2 min on 16 vCPUs (Intel Xeon)."]}}